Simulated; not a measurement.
{"material": "amorphous As₁₆Ga₁₀Te₇₄", "nominal_atomic_percent": {"As": 16.0, "Ga": 10.0, "Te": 74.0}, "how_its_cells_were_made": "A learned potential (a NEP) cooled 6 melts of about 100 atoms (starting temperature 1200 K) at 0.7 K/ps, under 0.3 GPa, and another, PET-MAD, annealed them. VASP, in r²SCAN+rVV10 without spin, then relaxed each glass's atoms and volume at 0 K. The melts were cooled under a load, which was chosen to bring six trial glasses near their measured densities. So fast a quench leaves more disorder than a real glass has, and the composition may really crystallise or unmix.", "cell": "Number 5 of 6. One cell's values scatter about the glass's.", "atoms_in_the_cell": {"As": 16, "Ga": 10, "Te": 74}, "structure": {"method": "A learned potential's quench, last relaxed in r²SCAN+rVV10 by our DFT code.", "cubic_cell_side_angstrom": 15.034, "positions_angstrom": {"As": [[7.05, 13.2, 10.66], [2.68, 12.73, 14.13], [1.11, 12.37, 8.26], [7.08, 0.11, 4.23], [10.48, 2.16, 0.21], [4.65, 4.43, 2.52], [7.4, 10.61, 4.62], [3.1, 3.75, 9.75], [4.22, 10.8, 13.9], [7.14, 10.94, 11.75], [4.74, 10.41, 11.5], [9.16, 12.55, 2.26], [11.59, 3.94, 8.7], [10.06, 7.28, 10.05], [4.82, 1.11, 3.96], [2.6, 5.35, 3.65]], "Ga": [[1.36, 4.64, 0.15], [1.18, 11.15, 2.35], [1.64, 1.35, 2.59], [6.27, 2.22, 11.16], [4.82, 10.79, 7.82], [8.16, 6.02, 11.05], [9.33, 3.02, 9.02], [9.73, 12.33, 13.47], [3.07, 8.2, 1.17], [12.68, 11.93, 11.32]], "Te": [[3.24, 12.6, 1.67], [14.79, 6.3, 13.9], [14.45, 14.99, 5.45], [4.95, 11.71, 5.23], [3.71, 5.81, 0.29], [14.61, 12.05, 4.27], [1.68, 8.72, 3.34], [7.42, 11.46, 14.31], [5.61, 3.3, 5.08], [10.57, 4.81, 14.93], [7.87, 1.83, 0.57], [1.5, 2.57, 13.65], [2.95, 4.5, 6.07], [0.1, 1.02, 9.37], [6.97, 4.24, 14.66], [5.4, 9.2, 1.9], [4.05, 1.92, 1.5], [0.66, 6.21, 6.89], [0.1, 11.13, 10.59], [6.55, 14.88, 12.69], [15.03, 14.9, 1.22], [2.05, 9.3, 14.04], [11.04, 10.27, 12.51], [10.7, 13.77, 0.43], [12.26, 10.16, 7.6], [11.94, 2.67, 6.43], [5.98, 2.01, 8.59], [12.3, 6.39, 10.99], [12.09, 8.1, 14.79], [7.79, 4.74, 7.59], [6.73, 13.56, 2.21], [12.66, 3.81, 12.27], [9.85, 5.54, 4.18], [11.01, 12.18, 9.2], [8.92, 11.88, 6.3], [10.29, 9.57, 1.31], [10.1, 6.42, 7.56], [13.67, 8.35, 3.5], [13.9, 8.88, 9.42], [0.61, 3.87, 2.62], [0.57, 4.07, 10.29], [14.03, 2.02, 14.85], [14.6, 10.96, 0.3], [3.54, 12.79, 9.04], [4.95, 7.79, 11.97], [0.59, 14.41, 11.71], [10.21, 13.63, 4.37], [3.25, 8.73, 7.93], [2.92, 1.26, 8.96], [6.19, 6.29, 9.36], [8.44, 5.9, 1.71], [7.05, 8.5, 6.14], [11.49, 14.71, 7.71], [3.78, 14.93, 13.19], [2.15, 0.22, 4.9], [10.67, 8.69, 3.87], [11.32, 1.89, 2.7], [7.39, 7.35, 13.18], [12.65, 6.07, 1.57], [8.65, 3.42, 11.55], [7.29, 10.16, 8.48], [8.72, 0.67, 8.06], [1.36, 10.3, 6.72], [14.71, 2.55, 6.58], [12.18, 1.84, 10.39], [13.5, 6.14, 5.32], [13.08, 14.07, 12.71], [9.44, 14.03, 11.41], [1.26, 6.55, 11.54], [6.15, 6.99, 3.4], [5.77, 14.09, 6.36], [9.14, 2.8, 4.15], [4.3, 3.62, 12.19], [12.7, 11.85, 2.23]]}}, "density": {"method": "The volume that VASP's r²SCAN+rVV10 gave after the learned potential's quench.", "known_error": "It was about 4% under the measured density in 32 chalcogenide glasses and films.", "g_per_cm3": 5.54}, "thermal_conductivity": {"method": "Calculated by the harmonic theory of Allen and Feldman, in r²SCAN+rVV10 without spin, by our plane-wave PAW DFT code. That relaxed the cell's atoms again at its volume, to 0.003 eV/Å, and found its force constants by perturbation theory, at 420 eV and Γ. They were interpolated to 4×4×4 wavevectors. The long-ranged forces of the Born charges are left out in this cell, where the filled and empty levels at that k-point, which may be a defect's, lie within 0.5 eV, and the levels there are smeared by 0.05 eV. A mode's diffusivity sums its couplings to the others by the heat flux, and we gave that sum's delta function a Gaussian's standard deviation of 0.28 meV, which is four spacings of the lower half of the modes. The modes have Bose–Einstein statistics, and the structure is frozen at every temperature. Anharmonicity, the long free paths of sound waves, any electrons' heat and a film's interfaces are left out.", "known_error": "It usually reads low, and it failed its check on changes. For about 35 chalcogenide glasses and films at room temperature, it gave a median of about 0.75 of the measured value, and 0.6 to 1.15 for eight in ten. Most bulk selenides read about 0.7, as did Ge₂Sb₂Te₅, the best-measured film, while one laboratory's films and two Te-rich glasses mostly read high. It followed the changes among bulk Ge–Ga–Se glasses, but among like tellurides it did worse than assuming none. Other temperatures are unchecked, and many such glasses soften or crystallise below 600 K.", "at_300_k_w_per_m_k": 0.124, "along_x_y_and_z_at_300_k_w_per_m_k": [0.141, 0.127, 0.104], "by_temperature_w_per_m_k": {"100 K": 0.118, "150 K": 0.122, "200 K": 0.123, "250 K": 0.124, "300 K": 0.124, "400 K": 0.125, "500 K": 0.125, "600 K": 0.125}}, "run_times": ["r²SCAN+rVV10 relaxation, perturbation theory and Allen–Feldman sums in our DFT code (100 atoms): 4,240 s on 16 vCPUs (AMD EPYC)."]}